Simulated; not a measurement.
{"formula": "BaCuScTe2Se", "space_group": "Cmcm", "property": "point defect", "of": {"defect": "Mg on Cu's site"}, "method": {"name": "HSE06 supercell at one k-point, with the atoms held where r²SCAN+rVV10 left them after a search in PBEsol, and corrected for its size", "program": "VASP 6.6.1, with our DFT code for the band gap and the permittivities, and pydefect 0.10.1 for the correction"}, "notes": ["Charges from +1 to −1 were calculated, in a supercell of 48 atoms whose images lie 9.6 Å apart. There, at one mean-value k-point, away from Γ, VASP relaxed ten defect structures with PBEsol, and then, with r²SCAN+rVV10, the best at each charge that the defect held. A relaxation stops, often at its first step in the second functional, once it is predicted to gain under 4 meV more in the first or 8 meV in the second, and that gain is counted. One that runs out of steps may have up to 50 meV left. The size correction (after Kumagai and Oba) uses a static permittivity of 15 to 25 by axis.", "Only the nearest neighbours are listed, so longer bonds may be left out.", "A shallow level's depth isn't the hybrid's own, since the model takes its mass and permittivity from the study in r²SCAN.", "The remaining notes are on the crystal's structure and ground state.", "r²SCAN+rVV10 puts Cu's and Ag's filled d levels too high, so such a compound's gap is typically 0.6 to 1.1 eV too narrow, and can close.", "With spin–orbit coupling a gap in r²SCAN+rVV10 is usually too narrow, so it needn't be nearer the real one than the gap without."], "caution": "Some of these results are doubtful; see the notes after them.", "values": {"host_band_gap_eV": 1.01, "stable_charges": [1, 0], "further_charges_may_be_stable": true, "transition_levels": [{"charges": "+1/0", "above_valence_band_eV": 1.0, "below_conduction_band_eV": 0.02, "kind": "shallow donor"}]}, "structure": {"cell": {"a": 4.225, "b": 14.522, "c": 10.556}, "sites": [["Ba", "4c", 0, 0.2656, 0.25], ["Cu", "4c", 0, 0.5277, 0.25], ["Sc", "4a", 0, 0, 0], ["Te", "8f", 0, 0.3652, 0.5535], ["Se", "4c", 0, 0.9393, 0.25]], "relaxed_in": "r²SCAN+rVV10", "starting_structure": "a calculated one from the Open Quantum Materials Database"}, "ground_state": {"method": "r²SCAN+rVV10", "program": "our DFT code", "energy_above_hull_meV_per_atom": 4, "magnetic_order": "none"}, "notes_on_the_results": {"notes": ["VASP then ran HSE06 on two of the defect's structures and on the perfect cell, with the atoms held. Those are the states that were stable in r²SCAN or might become so, and the hybrid hasn't tested any other charge. The valence-band top is the perfect cell's highest level, moved by r²SCAN's step from its k-point to the true top, and the gap of 1.0 eV is HSE06's by our DFT code. These values leave out spin–orbit coupling, which narrows the ground state's gap by 0.14 eV.", "As the Fermi level rises through the gap, the defect's charge goes from +1 to 0. (+1/0) is shallow: no deeper state of its electron was found, and a hydrogen-like model with a calculated band mass of 0.5 free-electron masses binds it by roughly 0.018 eV. No negative state was found to be stable in the gap.", "Counting from the valence-band top, the study from r²SCAN+rVV10's energies, in the same gap, has (+1/0) shallow, about 0.018 eV from the conduction-band bottom by a hydrogen-like model.", "At a charge of +1, it has 2 Se at 2.50 Å and 2 Te at 2.69 Å, where Cu had 2 Se at 2.47 Å and 2 Te at 2.59 Å.", "In HSE06 some of the charge is in a band at a charge of 0, so that state is left out.", "At a charge of −1 the extra electrons spread widely from each of the search's usual starting structures that settled in PBEsol, whose conduction band lies too low. So four distorted starting structures were relaxed again at a k-point where that band lies 0.43 eV higher. None gave a settled structure with those electrons localised in the gap. A DX centre isn't ruled out.", "These further numbers aren't settled. A state at a charge of 0 isn't counted, since some of the charge is in a band. If it is counted, then by HSE06's own states, at +1 and 0, (+1/0) lies 0.19 eV inside the conduction band. The energy of so spread an electron depends on the cell. At its one k-point, the perfect crystal's lowest empty level lies 0.40 eV above the conduction-band bottom, and the electron gains up to 0.10 eV by exchange with itself."], "on_the_method": {"known_error": "Twenty donors' levels were 0.13 eV from measured ones on average, but the eight deeper than 0.1 eV were 0.3 off and the worst 1.2."}}, "run_times": {"this_property": ["Our DFT code, r²SCAN single point, 2 runs (12 atoms): 16 s (48 k-points) and 30 s (144 k-points) on 4 vCPUs (AMD EPYC).", "Our DFT code, r²SCAN single point with band energies (12 atoms, 96 k-points, bands at 99 k-points): 16 s on 16 vCPUs (AMD EPYC).", "Our DFT code, r²SCAN single point with band energies (12 atoms, 96 k-points, bands at 8 k-points): 22 s on 4 vCPUs (AMD EPYC).", "Our DFT code, HSE06 single point with band energies (12 atoms, 81 k-points, bands at 1 k-point): 3.4 min on 16 vCPUs (AMD EPYC).", "Our DFT code, HSE06 single point (12 atoms, 81 k-points): 3.7 min on 16 vCPUs (AMD EPYC).", "Our DFT code, r²SCAN single point with band energies (12 atoms, 81 k-points, bands at 4 k-points): 14 s on 4 vCPUs (Intel Xeon).", "Our DFT code, r²SCAN DFPT Γ-point phonons, permittivity and Born charges with their ground state (12 atoms, 96 k-points, 324-point k-mesh for the density and further k-points of its own for the field's response): 3.1 min on 16 vCPUs (AMD EPYC).", "pydefect, finite-size charge corrections, 10 runs: 2 to 3 s each on 4 vCPUs (AMD EPYC), summing to 24 s.", "Its runs, timed or not, include those on the perfect crystal, and the semilocal search for the defect's structures."]}}